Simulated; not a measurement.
{"material": "TiRh₃ on InAlP₂(001)", "family": "metallic compounds on III–V and II–VI semiconductors", "design": {"semiconductor": "InAlP2", "face": "(001)", "contact": "TiRh3"}, "name": "TiRh₃ on InAlP₂(001)", "semiconductor": "InAlP2", "semiconductor_face": "(001)", "contact": "TiRh3", "contact_structure": "relaxed from COD 1537861", "contact_space_group": "Pm-3m", "spin": "none, so any magnetic order is left out", "terminating_element": null, "segregated_element": null, "method": "Periodic cells of alternating semiconductor and contact, each with two interfaces and its own orientation of the contact, which takes the strain. The learned potential PET-MAD chose each cell's endings and arrangement. Our DFT code then relaxed all but the semiconductor's middle in r²SCAN (PAW, 480 eV). A barrier joins r²SCAN's Fermi level to the bulk's HSE06 band edges through the electrostatic potential in that middle, with spin–orbit coupling in the valence edge. It and the interface energy are means of the cell's two interfaces. The interface energy is against the bulk semiconductor and the strained contact, whose strain energy is the learned potential's, at the chemical potentials given, which are in the middle of any range that is left free, and against the pure element for any added atoms. That with no reservoir has each cell at the potentials that favour it least, of those that the two crystals allow with the difference between the two mixed elements held as given. A relaxation has settled once its forces are under 0.12 eV/Å and the next step promises under 0.03 eV, or once they are under 0.35 eV/Å and two steps have gained under 0.03 eV.", "check_against_measurements": {"summary": "This method failed its comparison with measurements on such contacts. Against 47 published barriers of cleanly laid contacts on III–V crystals, nearly all pure metals and two on an antimony-covered face, it was 0.30 eV off (root mean square), and 0.19 eV too low on average. The difference between two contacts on one crystal was 0.22 eV off, which is worse than the 0.17 eV of predicting none, though the difference between two semiconductors under one metal did beat that. These compounds, the ordered alloys and interface energies are unchecked. So these values are this method's, and aren't known to be a real contact's.", "properties": {}}, "notes": ["every interface is clean and at 0 K; the search lets the outer 3 to 4 Å of each crystal mix, which for a reactive metal can take up most or all of the contact, as that may be only 11 Å thick", "the search is short and can miss the lowest arrangement, and the barriers have no image lowering or band bending", "the k-mesh is shifted to leave out the zone's centre, so states at a band's very edge aren't sampled; a negative barrier means that the Fermi level lies in the band, and its size is rough", "VASP supplied the band edges' small steps from the k-mesh to the true extrema, and the spin–orbit shift", "the two mixed elements' chemical potentials differ as the energies of formation of InP and AlP do, or as nearly as the contact allows", "InAlP₂ is an ordered crystal, which stands for the alloy with equal parts"], "caution": "Some of these results are doubtful; see the notes after them.", "electron_barrier_eV": 1.02, "hole_barrier_eV": 1.21, "hse06_band_gap_eV": 2.23, "interface_energy_J_per_m2": -0.24, "interface_energy_with_no_reservoir_J_per_m2": 0.2, "values_are": "means over the cells", "cells_without_a_result": 0, "barrier_standard_error_eV": 0.15, "barrier_standard_error_is": "from the difference between a cell's two interfaces", "chemical_potentials_against_the_elements_eV": {"In": -0.36, "Al": -1.1, "P": -0.36, "Ti": -1.35, "Rh": -0.45}, "cells": [{"contact_face": "(100)", "contact_strains_percent": [5.0, 5.0], "area_angstrom2": 80.5, "formula": "Al19In20P46Rh67Ti20", "electron_barrier_eV": 1.1, "hole_barrier_eV": 1.13, "interface_energy_J_per_m2": -0.34, "rough_electron_barriers_at_the_semiconductors_upper_and_lower_faces_from_the_field_in_its_middle_eV": [0.86, 1.34], "depth_of_the_deepest_atom_whose_bonding_differs_from_the_bulks_angstrom": 4.1, "k_mesh": [4, 4, 1], "largest_force_eV_per_angstrom": 0.093, "relaxation_settled": true, "thickest_mixed_layer_angstrom": 2.3, "contact_atoms": 87, "contact_atoms_over_3.6_angstrom_from_the_semiconductors": 47, "structure_from_the_learned_potential": {"lattice_angstrom": [[4.012, 8.024, 0.0], [-8.024, 4.012, 0.0], [1.728, 0.766, 38.852]], "species": ["Ti", "Ti", "Ti", "Rh", "Ti", "Rh", "Rh", "Rh", "Rh", "Ti", "P", "Rh", "Rh", "Rh", "P", "Rh", "Rh", "P", "P", "P", "Rh", "Rh", "Rh", "Rh", "P", "In", "In", "In", "In", "In", "P", "P", "P", "P", "P", "Al", "Al", "Al", "Al", "Al", "P", "P", "P", "P", "P", "In", "In", "In", "In", "In", "P", "P", "P", "P", "P", "Al", "Al", "Al", "Al", "Al", "P", "P", "P", "P", "P", "In", "In", "In", "In", "In", "P", "P", "P", "P", "P", "Al", "Al", "Al", "Al", "Al", "P", "P", "P", "P", "P", "In", "In", "In", "In", "In", "P", "P", "P", "P", "P", "Al", "Al", "Rh", "Al", "Rh", "Rh", "Rh", "Rh", "P", "P", "Al", "Rh", "P", "Rh", "Rh", "P", "P", "Rh", "Rh", "Rh", "Ti", "Rh", "Ti", "Ti", "Rh", "Ti", "Ti", "Rh", "Rh", "Rh", "Rh", "Rh", "Rh", "Rh", "Rh", "Rh", "Rh", "Ti", "Ti", "Ti", "Ti", "Ti", "Rh", "Rh", "Rh", "Rh", "Rh", "Rh", "Rh", "Rh", "Rh", "Rh", "Rh", "Rh", "Rh", "Rh", "Rh", "Ti", "Ti", "Ti", "Ti", "Ti", "Rh", "Rh", "Rh", "Rh", "Rh", "Rh", "Rh", "Rh", "Rh", "Rh", "Rh", "Rh", "Rh", "Rh", "Rh"], "cartesian_positions_angstrom": [[-1.444, 0.865, -14.464], [-6.356, 7.145, -14.474], [-3.074, 9.606, -14.442], [-6.714, 4.372, -14.416], [-3.923, 4.012, -14.398], [-3.508, 6.821, -14.372], [2.189, 5.997, -14.378], [-1.097, 3.683, -14.363], [-0.294, 9.192, -14.352], [-0.742, 6.448, -14.354], [1.051, 6.198, -12.543], [0.058, 1.992, -12.517], [-2.633, 2.55, -12.354], [-1.437, 10.729, -12.35], [-4.176, 7.449, -12.365], [-2.477, 5.306, -12.335], [-5.3, 5.503, -12.343], [-7.393, 3.851, -12.328], [0.182, 8.641, -12.253], [-0.613, 4.141, -12.182], [-1.947, 8.015, -12.094], [-4.089, 9.743, -12.024], [1.684, 4.167, -11.816], [2.292, 7.92, -11.798], [-3.984, 4.023, -11.184], [-2.023, 9.663, -9.914], [-2.011, 6.378, -9.91], [-6.05, 6.375, -9.852], [-1.981, 1.656, -9.819], [2.043, 6.034, -9.794], [-0.029, 6.035, -8.305], [-0.018, 9.982, -8.314], [-4.01, 6.082, -8.305], [0.007, 2.012, -8.272], [-3.958, 10.018, -8.251], [-4.012, 4.022, -7.074], [-0.042, 4.028, -6.998], [0.008, 8.023, -6.972], [-7.974, 4.017, -6.98], [-4.018, 8.023, -6.947], [-5.976, 4.014, -5.698], [1.974, 4.018, -5.693], [2.033, 8.019, -5.698], [-2.037, 4.012, -5.708], [-1.997, 8.021, -5.671], [-2.006, 10.03, -4.14], [-6.018, 6.018, -4.14], [2.006, 6.018, -4.14], [-2.006, 2.006, -4.14], [-2.006, 6.018, -4.14], [0.0, 10.03, -2.588], [-4.012, 6.018, -2.588], [-4.012, 10.03, -2.588], [0.0, 2.006, -2.588], [0.0, 6.018, -2.588], [-4.012, 4.012, -1.294], [-4.012, 8.024, -1.294], [0.0, 0.0, -1.294], [0.0, 4.012, -1.294], [0.0, 8.024, -1.294], [-6.018, 4.012, 0.0], [2.006, 4.012, 0.0], [2.006, 8.024, 0.0], [-2.006, 4.012, 0.0], [-2.006, 8.024, 0.0], [-2.006, 10.03, 1.552], [-6.018, 6.018, 1.552], [2.006, 6.018, 1.552], [-2.006, 2.006, 1.552], [-2.006, 6.018, 1.552], [0.0, 10.03, 3.104], [-4.012, 6.018, 3.104], [-4.012, 10.03, 3.104], [0.0, 2.006, 3.104], [0.0, 6.018, 3.104], [-4.012, 4.012, 4.398], [-4.012, 8.024, 4.398], [0.0, 0.0, 4.398], [0.0, 4.012, 4.398], [0.0, 8.024, 4.398], [-6.031, 4.054, 5.714], [2.009, 4.025, 5.696], [2.014, 8.029, 5.683], [-2.005, 4.067, 5.706], [-2.004, 7.896, 5.699], [-2.136, 9.965, 7.112], [-1.874, 2.046, 7.204], [1.942, 6.031, 7.238], [-6.007, 6.071, 7.307], [-2.01, 5.976, 7.433], [-0.046, 9.977, 8.57], [0.041, 2.066, 8.864], [-4.069, 6.179, 8.962], [-3.916, 9.731, 9.008], [-0.307, 5.473, 9.369], [-4.261, 3.964, 9.824], [3.945, 7.966, 9.832], [1.862, 6.152, 9.846], [0.743, 8.243, 9.959], [-2.07, 10.454, 10.439], [-4.356, 8.029, 10.638], [0.056, 3.599, 10.692], [-0.662, 6.334, 11.401], [-2.163, 8.157, 11.464], [-1.737, 2.533, 11.634], [-3.299, 5.958, 11.64], [2.562, 8.28, 11.796], [-6.086, 6.992, 11.899], [-3.721, 3.592, 12.093], [-0.114, 8.943, 12.062], [-6.904, 3.784, 12.087], [2.483, 5.727, 12.082], [-5.377, 5.291, 13.262], [0.878, 4.528, 13.35], [-1.832, 7.497, 13.617], [0.098, 1.682, 13.658], [-4.19, 10.771, 13.677], [-1.859, 4.701, 13.651], [-4.411, 8.025, 13.688], [-2.421, 1.966, 13.776], [0.971, 7.246, 13.757], [-1.487, 10.328, 13.728], [2.675, 8.366, 15.513], [-3.86, 3.622, 15.242], [-6.157, 6.823, 15.355], [-0.502, 5.942, 15.437], [-2.978, 9.155, 15.462], [-6.606, 4.044, 15.4], [-0.85, 3.238, 15.443], [-3.424, 6.294, 15.303], [2.251, 5.556, 15.455], [-0.201, 8.764, 15.444], [0.316, 1.565, 17.266], [-2.227, 4.79, 17.236], [-4.594, 7.929, 17.241], [1.056, 7.155, 17.262], [-1.331, 10.484, 17.221], [-4.132, 10.781, 17.247], [-2.591, 2.055, 17.158], [-4.962, 5.182, 17.212], [0.694, 4.346, 17.275], [-1.806, 7.506, 17.21], [2.646, 8.408, 18.998], [-3.766, 3.573, 19.061], [-6.16, 6.769, 19.092], [-0.557, 5.965, 19.038], [-2.949, 9.175, 19.029], [-6.564, 3.975, 19.07], [-0.972, 3.17, 19.033], [-3.365, 6.369, 19.07], [2.27, 5.58, 19.059], [-0.16, 8.794, 18.985], [0.196, 1.563, 20.84], [-2.14, 4.767, 20.841], [-4.55, 8.017, 20.844], [1.054, 7.201, 20.825], [-1.358, 10.354, 20.833], [-4.175, 10.803, 20.856], [-2.564, 1.929, 20.864], [-4.96, 5.181, 20.878], [0.644, 4.371, 20.866], [-1.722, 7.591, 20.845], [2.653, 8.366, 22.724], [-3.769, 3.57, 22.669], [-6.186, 6.8, 22.69], [-0.544, 5.972, 22.671], [-2.948, 9.172, 22.67], [-6.567, 3.972, 22.664], [-0.985, 3.156, 22.705], [-3.335, 6.394, 22.663], [2.253, 5.6, 22.709], [-0.149, 8.767, 22.707]]}, "structure_relaxed_in_r2scan": {"lattice_angstrom": [[4.012, 8.024, 0.0], [-8.024, 4.012, 0.0], [1.717, 0.775, 38.932]], "species": ["Ti", "Ti", "Ti", "Rh", "Ti", "Rh", "Rh", "Rh", "Rh", "Ti", "P", "Rh", "Rh", "Rh", "P", "Rh", "Rh", "P", "P", "P", "Rh", "Rh", "Rh", "Rh", "P", "In", "In", "In", "In", "In", "P", "P", "P", "P", "P", "Al", "Al", "Al", "Al", "Al", "P", "P", "P", "P", "P", "In", "In", "In", "In", "In", "P", "P", "P", "P", "P", "Al", "Al", "Al", "Al", "Al", "P", "P", "P", "P", "P", "In", "In", "In", "In", "In", "P", "P", "P", "P", "P", "Al", "Al", "Al", "Al", "Al", "P", "P", "P", "P", "P", "In", "In", "In", "In", "In", "P", "P", "P", "P", "P", "Al", "Al", "Rh", "Al", "Rh", "Rh", "Rh", "Rh", "P", "P", "Al", "Rh", "P", "Rh", "Rh", "P", "P", "Rh", "Rh", "Rh", "Ti", "Rh", "Ti", "Ti", "Rh", "Ti", "Ti", "Rh", "Rh", "Rh", "Rh", "Rh", "Rh", "Rh", "Rh", "Rh", "Rh", "Ti", "Ti", "Ti", "Ti", "Ti", "Rh", "Rh", "Rh", "Rh", "Rh", "Rh", "Rh", "Rh", "Rh", "Rh", "Rh", "Rh", "Rh", "Rh", "Rh", "Ti", "Ti", "Ti", "Ti", "Ti", "Rh", "Rh", "Rh", "Rh", "Rh", "Rh", "Rh", "Rh", "Rh", "Rh", "Rh", "Rh", "Rh", "Rh", "Rh"], "cartesian_positions_angstrom": [[-1.44, 0.857, -14.58], [-6.327, 7.167, -14.587], [-3.069, 9.619, -14.538], [-6.686, 4.421, -14.46], [-3.911, 3.999, -14.506], [-3.461, 6.803, -14.42], [2.236, 6.012, -14.398], [-1.116, 3.636, -14.382], [-0.323, 9.222, -14.397], [-0.706, 6.44, -14.449], [1.106, 6.135, -12.553], [0.034, 1.987, -12.471], [-2.712, 2.481, -12.396], [-1.513, 10.726, -12.382], [-4.207, 7.491, -12.492], [-2.476, 5.274, -12.361], [-5.299, 5.522, -12.37], [-7.514, 3.792, -12.518], [0.133, 8.511, -12.371], [-0.585, 4.168, -12.273], [-2.005, 8.052, -12.067], [-4.145, 9.733, -12.007], [1.673, 4.091, -11.816], [2.258, 7.942, -11.835], [-4.014, 4.003, -11.332], [-2.032, 9.688, -9.905], [-1.999, 6.349, -9.945], [-6.059, 6.273, -9.855], [-1.963, 1.696, -9.85], [2.045, 6.013, -9.821], [-0.025, 6.033, -8.324], [-0.004, 9.987, -8.323], [-4.003, 6.064, -8.313], [0.001, 1.998, -8.26], [-3.97, 10.022, -8.246], [-4.005, 4.016, -7.06], [-0.03, 4.031, -7.002], [0.005, 8.02, -6.984], [-7.989, 4.009, -6.961], [-4.018, 8.011, -6.958], [-5.979, 4.013, -5.693], [1.98, 4.017, -5.691], [2.018, 8.02, -5.689], [-2.027, 4.013, -5.703], [-2.0, 8.022, -5.675], [-2.006, 10.03, -4.14], [-6.018, 6.018, -4.14], [2.006, 6.018, -4.14], [-2.006, 2.006, -4.14], [-2.006, 6.018, -4.14], [0.0, 10.03, -2.588], [-4.012, 6.018, -2.588], [-4.012, 10.03, -2.588], [0.0, 2.006, -2.588], [0.0, 6.018, -2.588], [-4.012, 4.012, -1.294], [-4.012, 8.024, -1.294], [0.0, 0.0, -1.294], [0.0, 4.012, -1.294], [0.0, 8.024, -1.294], [-6.018, 4.012, 0.0], [2.006, 4.012, 0.0], [2.006, 8.024, 0.0], [-2.006, 4.012, 0.0], [-2.006, 8.024, 0.0], [-2.006, 10.03, 1.552], [-6.018, 6.018, 1.552], [2.006, 6.018, 1.552], [-2.006, 2.006, 1.552], [-2.006, 6.018, 1.552], [0.0, 10.03, 3.104], [-4.012, 6.018, 3.104], [-4.012, 10.03, 3.104], [0.0, 2.006, 3.104], [0.0, 6.018, 3.104], [-4.012, 4.012, 4.398], [-4.012, 8.024, 4.398], [0.0, 0.0, 4.398], [0.0, 4.012, 4.398], [0.0, 8.024, 4.398], [-6.033, 4.039, 5.725], [2.014, 4.034, 5.697], [2.012, 8.043, 5.688], [-2.005, 4.071, 5.712], [-2.005, 7.89, 5.68], [-2.171, 9.936, 7.102], [-1.887, 2.057, 7.213], [1.944, 6.041, 7.245], [-6.015, 6.076, 7.298], [-1.984, 5.985, 7.433], [-0.084, 9.948, 8.57], [0.047, 2.083, 8.861], [-4.047, 6.205, 8.95], [-3.827, 9.733, 9.107], [-0.28, 5.509, 9.375], [-4.238, 3.985, 9.742], [4.02, 7.994, 9.856], [1.914, 6.138, 9.834], [0.811, 8.216, 9.902], [-1.974, 10.525, 10.509], [-4.376, 8.012, 10.69], [0.056, 3.62, 10.722], [-0.672, 6.294, 11.462], [-2.178, 8.163, 11.54], [-1.73, 2.538, 11.637], [-3.24, 5.93, 11.534], [2.566, 8.304, 11.793], [-6.113, 6.985, 11.945], [-3.703, 3.575, 12.015], [-0.092, 8.912, 11.986], [-6.898, 3.81, 12.124], [2.461, 5.736, 12.086], [-5.307, 5.293, 13.252], [0.834, 4.552, 13.34], [-1.786, 7.57, 13.658], [0.109, 1.667, 13.682], [-4.197, 10.765, 13.657], [-1.95, 4.764, 13.714], [-4.432, 8.01, 13.702], [-2.449, 1.97, 13.738], [0.999, 7.263, 13.79], [-1.435, 10.315, 13.766], [2.694, 8.412, 15.478], [-3.832, 3.625, 15.271], [-6.167, 6.828, 15.327], [-0.497, 5.952, 15.434], [-3.004, 9.182, 15.443], [-6.588, 4.049, 15.375], [-0.858, 3.25, 15.411], [-3.421, 6.306, 15.296], [2.246, 5.558, 15.439], [-0.184, 8.804, 15.462], [0.297, 1.584, 17.281], [-2.209, 4.789, 17.254], [-4.603, 7.959, 17.251], [1.08, 7.164, 17.282], [-1.344, 10.472, 17.248], [-4.141, 10.819, 17.244], [-2.561, 2.04, 17.191], [-4.958, 5.192, 17.208], [0.679, 4.358, 17.267], [-1.785, 7.536, 17.211], [2.654, 8.421, 19.043], [-3.76, 3.593, 19.065], [-6.158, 6.789, 19.084], [-0.559, 5.976, 19.042], [-2.953, 9.188, 19.043], [-6.563, 3.993, 19.069], [-0.967, 3.19, 19.064], [-3.353, 6.376, 19.058], [2.27, 5.589, 19.066], [-0.157, 8.806, 19.012], [0.214, 1.567, 20.85], [-2.138, 4.792, 20.85], [-4.529, 8.022, 20.845], [1.05, 7.199, 20.838], [-1.354, 10.373, 20.834], [-4.169, 10.805, 20.885], [-2.578, 1.957, 20.873], [-4.97, 5.218, 20.882], [0.653, 4.38, 20.889], [-1.721, 7.596, 20.862], [2.651, 8.378, 22.762], [-3.788, 3.583, 22.682], [-6.188, 6.819, 22.73], [-0.516, 5.984, 22.714], [-2.938, 9.188, 22.715], [-6.558, 3.983, 22.695], [-0.996, 3.162, 22.721], [-3.333, 6.412, 22.692], [2.26, 5.615, 22.769], [-0.142, 8.778, 22.734]]}}, {"contact_face": "(111)", "contact_strains_percent": [5.0, 1.0], "area_angstrom2": 80.5, "formula": "Al21In20P46Rh59Ti20", "electron_barrier_eV": 1.09, "hole_barrier_eV": 1.14, "interface_energy_J_per_m2": -0.14, "rough_electron_barriers_at_the_semiconductors_upper_and_lower_faces_from_the_field_in_its_middle_eV": [0.86, 1.33], "k_mesh": [6, 2, 1], "largest_force_eV_per_angstrom": 0.093, "relaxation_settled": true, "thickest_mixed_layer_angstrom": 2.6, "contact_atoms": 79, "contact_atoms_over_3.6_angstrom_from_the_semiconductors": 36, "structure_from_the_learned_potential": {"lattice_angstrom": [[4.012, 4.012, 0.0], [-12.035, 8.024, 0.0], [-0.718, -2.14, 38.192]], "species": ["Ti", "Ti", "Ti", "Rh", "Rh", "Rh", "Rh", "Rh", "Rh", "Rh", "Rh", "Rh", "P", "P", "P", "P", "Ti", "Ti", "Rh", "Rh", "Rh", "Rh", "Rh", "Rh", "Rh", "P", "P", "In", "In", "In", "In", "In", "P", "P", "P", "P", "P", "Al", "Al", "Al", "Al", "Al", "P", "P", "P", "P", "P", "In", "In", "In", "In", "In", "P", "P", "P", "P", "P", "Al", "Al", "Al", "Al", "Al", "P", "P", "P", "P", "P", "In", "In", "In", "In", "In", "P", "P", "P", "P", "P", "Al", "Al", "Al", "Al", "Al", "P", "P", "P", "P", "P", "In", "In", "In", "In", "In", "P", "P", "P", "P", "P", "Al", "Al", "Al", "Al", "Al", "Ti", "P", "P", "Rh", "Rh", "Rh", "Rh", "Rh", "Rh", "Rh", "Ti", "Ti", "P", "Al", "P", "P", "Rh", "Rh", "Rh", "Rh", "Rh", "Rh", "Rh", "Rh", "Rh", "Ti", "Ti", "Ti", "Ti", "Ti", "Ti", "Rh", "Rh", "Rh", "Rh", "Rh", "Rh", "Rh", "Rh", "Rh", "Ti", "Ti", "Ti", "Rh", "Rh", "Rh", "Rh", "Rh", "Rh", "Rh", "Rh", "Rh", "Ti", "Ti", "Ti", "Rh", "Rh", "Rh", "Rh", "Rh", "Rh", "Rh", "Rh", "Rh"], "cartesian_positions_angstrom": [[0.328, 2.893, -14.924], [-6.371, 9.608, -14.91], [-5.039, 4.251, -14.811], [-11.055, 8.328, -14.865], [-8.993, 10.303, -14.776], [-0.479, 5.665, -14.84], [-2.391, 3.643, -14.776], [-5.828, 6.98, -14.723], [-3.179, 6.292, -14.808], [-3.738, 8.98, -14.782], [-8.455, 7.621, -14.699], [2.227, 4.918, -14.566], [0.386, 4.743, -12.94], [-3.808, 7.615, -12.91], [-0.081, 0.677, -12.91], [-8.041, 9.014, -12.838], [-2.163, 5.414, -12.786], [-7.835, 6.315, -12.729], [-4.916, 5.609, -12.535], [-6.529, 10.822, -12.632], [-3.868, 3.038, -12.542], [-0.899, 2.857, -12.496], [-10.175, 9.618, -12.405], [-5.978, 8.143, -12.122], [2.149, 4.085, -11.799], [-1.878, 7.75, -11.634], [-2.379, 3.832, -10.963], [-6.019, 9.956, -10.09], [-5.982, 6.478, -10.019], [2.011, 2.189, -9.839], [-1.933, 1.611, -9.672], [-2.056, 6.056, -9.65], [-8.015, 6.051, -8.44], [-7.948, 10.032, -8.356], [-4.137, 6.077, -8.259], [0.073, 1.986, -8.182], [0.003, 5.98, -8.198], [-8.006, 8.026, -7.067], [-4.028, 8.105, -7.024], [-7.952, 11.988, -6.975], [-4.048, 4.032, -6.988], [-0.019, 3.987, -6.912], [-9.968, 8.013, -5.688], [-2.035, 8.031, -5.699], [-6.023, 8.036, -5.711], [2.041, 4.005, -5.689], [-2.047, 4.011, -5.675], [-6.018, 10.03, -4.14], [-2.006, 6.018, -4.14], [-6.018, 6.018, -4.14], [2.006, 2.006, -4.14], [-2.006, 2.006, -4.14], [-8.024, 6.018, -2.588], [0.0, 6.018, -2.588], [-4.012, 6.018, -2.588], [-8.024, 10.03, -2.588], [0.0, 2.006, -2.588], [-8.024, 8.024, -1.294], [-4.012, 4.012, -1.294], [-4.012, 8.024, -1.294], [0.0, 0.0, -1.294], [0.0, 4.012, -1.294], [-10.03, 8.024, 0.0], [-2.006, 8.024, 0.0], [-6.018, 8.024, 0.0], [2.006, 4.012, 0.0], [-2.006, 4.012, 0.0], [-6.018, 10.03, 1.552], [-2.006, 6.018, 1.552], [-6.018, 6.018, 1.552], [2.006, 2.006, 1.552], [-2.006, 2.006, 1.552], [-8.024, 6.018, 3.104], [0.0, 6.018, 3.104], [-4.012, 6.018, 3.104], [-8.024, 10.03, 3.104], [0.0, 2.006, 3.104], [-8.024, 8.024, 4.398], [-4.012, 4.012, 4.398], [-4.012, 8.024, 4.398], [0.0, 0.0, 4.398], [0.0, 4.012, 4.398], [-10.038, 7.944, 5.681], [-1.98, 8.022, 5.695], [-6.003, 8.084, 5.714], [1.984, 4.016, 5.721], [-2.015, 3.956, 5.683], [-1.946, 5.97, 7.169], [-5.999, 6.05, 7.191], [1.91, 1.929, 7.178], [-1.95, 2.007, 7.316], [-6.049, 10.044, 7.39], [-8.217, 10.04, 8.788], [-7.899, 6.127, 8.826], [-3.933, 6.283, 8.806], [0.034, 1.997, 8.888], [-0.022, 6.126, 8.886], [-7.987, 8.126, 10.224], [3.526, 4.019, 10.213], [0.488, 4.007, 10.237], [-3.606, 8.257, 10.26], [-4.376, 4.46, 10.322], [-1.955, 5.903, 10.376], [-2.154, 3.545, 10.534], [-10.258, 6.87, 10.829], [-4.137, 6.484, 12.133], [-5.959, 4.28, 12.116], [-6.699, 9.11, 12.225], [1.994, 4.329, 12.236], [-0.778, 4.152, 12.347], [-8.716, 7.26, 12.453], [-11.404, 7.902, 12.456], [-3.266, 2.508, 12.473], [-9.323, 9.873, 12.715], [-6.427, 6.712, 12.811], [-4.302, 8.823, 12.858], [-0.284, 1.942, 12.853], [-1.964, 6.116, 12.984], [-1.756, 2.038, 14.583], [-0.384, 6.731, 14.638], [-8.308, 8.788, 14.678], [3.036, 3.4, 14.674], [-3.036, 7.417, 14.671], [1.07, 1.436, 14.685], [-2.428, 4.639, 14.64], [-5.706, 8.017, 14.707], [-7.652, 6.114, 14.787], [-6.336, 10.71, 14.731], [0.454, 4.038, 14.777], [-5.008, 5.356, 14.826], [-1.961, 6.208, 16.867], [-0.558, 0.923, 16.912], [-7.212, 7.641, 16.94], [-3.898, 4.241, 16.871], [1.48, 2.92, 16.881], [-5.225, 9.591, 16.894], [-6.555, 4.894, 16.884], [-1.215, 3.545, 16.826], [-7.877, 10.308, 16.881], [-4.564, 6.913, 16.869], [0.752, 5.572, 16.851], [-9.88, 8.26, 16.867], [-2.727, 3.11, 19.041], [-9.428, 9.779, 19.039], [-4.074, 8.45, 19.06], [-0.77, 5.09, 19.028], [-11.438, 7.819, 19.063], [-6.108, 6.444, 19.057], [-3.432, 5.793, 19.048], [1.925, 4.46, 19.045], [-8.764, 7.12, 19.055], [-5.416, 3.751, 19.053], [-0.072, 2.444, 19.048], [-6.76, 9.143, 19.064], [0.4, 3.999, 21.212], [-6.243, 10.783, 21.208], [-5.042, 5.281, 21.172], [-1.608, 1.967, 21.223], [-8.284, 8.666, 21.212], [-2.94, 7.317, 21.241], [-0.285, 6.582, 21.231], [1.091, 1.357, 21.266], [-5.62, 7.984, 21.221], [-2.344, 4.635, 21.202], [3.052, 3.313, 21.237], [-7.647, 5.954, 21.244]]}, "structure_relaxed_in_r2scan": {"lattice_angstrom": [[4.012, 4.012, 0.0], [-12.035, 8.024, 0.0], [-0.675, -2.124, 38.144]], "species": ["Ti", "Ti", "Ti", "Rh", "Rh", "Rh", "Rh", "Rh", "Rh", "Rh", "Rh", "Rh", "P", "P", "P", "P", "Ti", "Ti", "Rh", "Rh", "Rh", "Rh", "Rh", "Rh", "Rh", "P", "P", "In", "In", "In", "In", "In", "P", "P", "P", "P", "P", "Al", "Al", "Al", "Al", "Al", "P", "P", "P", "P", "P", "In", "In", "In", "In", "In", "P", "P", "P", "P", "P", "Al", "Al", "Al", "Al", "Al", "P", "P", "P", "P", "P", "In", "In", "In", "In", "In", "P", "P", "P", "P", "P", "Al", "Al", "Al", "Al", "Al", "P", "P", "P", "P", "P", "In", "In", "In", "In", "In", "P", "P", "P", "P", "P", "Al", "Al", "Al", "Al", "Al", "Ti", "P", "P", "Rh", "Rh", "Rh", "Rh", "Rh", "Rh", "Rh", "Ti", "Ti", "P", "Al", "P", "P", "Rh", "Rh", "Rh", "Rh", "Rh", "Rh", "Rh", "Rh", "Rh", "Ti", "Ti", "Ti", "Ti", "Ti", "Ti", "Rh", "Rh", "Rh", "Rh", "Rh", "Rh", "Rh", "Rh", "Rh", "Ti", "Ti", "Ti", "Rh", "Rh", "Rh", "Rh", "Rh", "Rh", "Rh", "Rh", "Rh", "Ti", "Ti", "Ti", "Rh", "Rh", "Rh", "Rh", "Rh", "Rh", "Rh", "Rh", "Rh"], "cartesian_positions_angstrom": [[0.316, 2.88, -14.903], [-6.422, 9.552, -14.924], [-5.032, 4.236, -14.851], [-11.072, 8.33, -14.864], [-9.019, 10.301, -14.702], [-0.512, 5.647, -14.812], [-2.426, 3.627, -14.749], [-5.905, 6.955, -14.688], [-3.244, 6.268, -14.736], [-3.817, 8.936, -14.74], [-8.508, 7.604, -14.704], [2.212, 4.943, -14.566], [0.336, 4.74, -12.934], [-3.781, 7.586, -12.862], [-0.124, 0.646, -12.929], [-8.085, 8.895, -12.803], [-2.155, 5.401, -12.736], [-7.807, 6.288, -12.736], [-4.901, 5.595, -12.517], [-6.768, 10.771, -12.61], [-3.868, 3.032, -12.505], [-0.919, 2.838, -12.4], [-10.208, 9.554, -12.386], [-5.898, 8.174, -12.142], [2.088, 4.085, -11.804], [-1.869, 7.736, -11.582], [-2.416, 3.856, -10.897], [-5.986, 9.933, -10.099], [-5.946, 6.44, -10.054], [2.015, 2.228, -9.839], [-1.917, 1.617, -9.678], [-2.012, 6.07, -9.604], [-7.984, 6.066, -8.462], [-7.93, 10.042, -8.371], [-4.123, 6.076, -8.264], [0.083, 1.986, -8.179], [0.04, 5.979, -8.177], [-7.992, 8.035, -7.074], [-4.02, 8.112, -7.035], [-7.941, 11.988, -6.974], [-4.037, 4.033, -6.98], [-0.01, 3.979, -6.904], [-9.958, 8.014, -5.69], [-2.033, 8.034, -5.7], [-6.013, 8.039, -5.712], [2.05, 4.004, -5.685], [-2.039, 4.017, -5.671], [-6.018, 10.03, -4.14], [-2.006, 6.018, -4.14], [-6.018, 6.018, -4.14], [2.006, 2.006, -4.14], [-2.006, 2.006, -4.14], [-8.024, 6.018, -2.588], [0.0, 6.018, -2.588], [-4.012, 6.018, -2.588], [-8.024, 10.03, -2.588], [0.0, 2.006, -2.588], [-8.024, 8.024, -1.294], [-4.012, 4.012, -1.294], [-4.012, 8.024, -1.294], [0.0, 0.0, -1.294], [0.0, 4.012, -1.294], [-10.03, 8.024, 0.0], [-2.006, 8.024, 0.0], [-6.018, 8.024, 0.0], [2.006, 4.012, 0.0], [-2.006, 4.012, 0.0], [-6.018, 10.03, 1.552], [-2.006, 6.018, 1.552], [-6.018, 6.018, 1.552], [2.006, 2.006, 1.552], [-2.006, 2.006, 1.552], [-8.024, 6.018, 3.104], [0.0, 6.018, 3.104], [-4.012, 6.018, 3.104], [-8.024, 10.03, 3.104], [0.0, 2.006, 3.104], [-8.024, 8.024, 4.398], [-4.012, 4.012, 4.398], [-4.012, 8.024, 4.398], [0.0, 0.0, 4.398], [0.0, 4.012, 4.398], [-10.036, 7.945, 5.675], [-1.986, 8.032, 5.699], [-6.004, 8.07, 5.716], [1.991, 4.016, 5.716], [-2.015, 3.96, 5.687], [-1.98, 5.975, 7.168], [-6.017, 6.049, 7.218], [1.934, 1.926, 7.173], [-1.94, 2.007, 7.31], [-6.04, 10.039, 7.371], [-8.19, 10.042, 8.792], [-7.928, 6.136, 8.859], [-3.932, 6.259, 8.828], [0.055, 1.996, 8.874], [-0.041, 6.084, 8.844], [-7.979, 8.143, 10.243], [3.6, 4.022, 10.205], [0.476, 4.024, 10.218], [-3.631, 8.235, 10.243], [-4.341, 4.398, 10.329], [-1.928, 5.863, 10.422], [-2.134, 3.462, 10.575], [-10.23, 6.888, 10.835], [-4.155, 6.472, 12.117], [-5.956, 4.264, 12.073], [-6.714, 9.143, 12.254], [2.032, 4.405, 12.166], [-0.74, 4.209, 12.345], [-8.708, 7.289, 12.474], [-11.372, 7.914, 12.503], [-3.273, 2.738, 12.604], [-9.347, 9.949, 12.701], [-6.43, 6.714, 12.802], [-4.313, 8.836, 12.855], [-0.282, 1.962, 12.887], [-1.982, 6.133, 12.979], [-1.744, 2.025, 14.628], [-0.43, 6.69, 14.691], [-8.307, 8.804, 14.662], [3.043, 3.411, 14.655], [-3.05, 7.425, 14.648], [1.047, 1.438, 14.697], [-2.429, 4.634, 14.603], [-5.717, 8.023, 14.7], [-7.65, 6.133, 14.783], [-6.33, 10.744, 14.737], [0.451, 4.048, 14.784], [-5.017, 5.376, 14.842], [-1.994, 6.209, 16.9], [-0.556, 0.93, 16.925], [-7.217, 7.66, 16.927], [-3.883, 4.242, 16.86], [1.502, 2.928, 16.878], [-5.218, 9.584, 16.897], [-6.553, 4.88, 16.864], [-1.194, 3.556, 16.805], [-7.872, 10.31, 16.876], [-4.567, 6.919, 16.86], [0.74, 5.564, 16.866], [-9.859, 8.269, 16.857], [-2.701, 3.122, 19.03], [-9.419, 9.788, 19.025], [-4.076, 8.44, 19.045], [-0.783, 5.086, 19.036], [-11.427, 7.83, 19.054], [-6.116, 6.436, 19.031], [-3.444, 5.774, 19.044], [1.923, 4.472, 19.043], [-8.755, 7.11, 19.033], [-5.415, 3.756, 19.037], [-0.058, 2.447, 19.04], [-6.754, 9.15, 19.055], [0.405, 3.996, 21.176], [-6.232, 10.792, 21.183], [-5.066, 5.269, 21.155], [-1.605, 1.977, 21.202], [-8.31, 8.676, 21.182], [-2.96, 7.312, 21.224], [-0.279, 6.603, 21.202], [1.091, 1.363, 21.276], [-5.64, 7.988, 21.206], [-2.386, 4.657, 21.217], [3.057, 3.335, 21.22], [-7.658, 5.957, 21.22]]}}, {"contact_face": "(100)", "contact_strains_percent": [5.0, 5.0], "area_angstrom2": 64.4, "formula": "Al16In16P36Rh56Ti16", "electron_barrier_eV": 0.83, "hole_barrier_eV": 1.4, "interface_energy_J_per_m2": -0.18, "rough_electron_barriers_at_the_semiconductors_upper_and_lower_faces_from_the_field_in_its_middle_eV": [1.01, 0.65], "k_mesh": [4, 4, 1], "largest_force_eV_per_angstrom": 0.048, "relaxation_settled": true, "thickest_mixed_layer_angstrom": 0.0, "contact_atoms": 72, "contact_atoms_over_3.6_angstrom_from_the_semiconductors": 48, "structure_from_the_learned_potential": {"lattice_angstrom": [[8.024, 0.0, 0.0], [0.0, 8.024, 0.0], [-4.008, 3.992, 39.928]], "species": ["Rh", "Rh", "Rh", "Rh", "Ti", "Ti", "Ti", "Ti", "Rh", "Rh", "Rh", "Rh", "Rh", "Rh", "Rh", "Rh", "P", "P", "P", "P", "In", "In", "In", "In", "P", "P", "P", "P", "Al", "Al", "Al", "Al", "P", "P", "P", "P", "In", "In", "In", "In", "P", "P", "P", "P", "Al", "Al", "Al", "Al", "P", "P", "P", "P", "In", "In", "In", "In", "P", "P", "P", "P", "Al", "Al", "Al", "Al", "P", "P", "P", "P", "In", "In", "In", "In", "P", "P", "P", "P", "Al", "Al", "Al", "Al", "P", "P", "P", "P", "Rh", "Rh", "Rh", "Rh", "Rh", "Rh", "Rh", "Rh", "Ti", "Ti", "Ti", "Ti", "Rh", "Rh", "Rh", "Rh", "Rh", "Rh", "Rh", "Rh", "Rh", "Rh", "Rh", "Rh", "Ti", "Ti", "Ti", "Ti", "Rh", "Rh", "Rh", "Rh", "Rh", "Rh", "Rh", "Rh", "Rh", "Rh", "Rh", "Rh", "Ti", "Ti", "Ti", "Ti", "Rh", "Rh", "Rh", "Rh", "Rh", "Rh", "Rh", "Rh", "Rh", "Rh", "Rh", "Rh"], "cartesian_positions_angstrom": [[6.013, 4.012, -14.543], [2.001, 4.013, -14.543], [6.013, 8.024, -14.543], [2.001, 8.024, -14.543], [4.007, 2.006, -14.498], [8.019, 6.019, -14.498], [4.006, 6.018, -14.498], [8.019, 2.006, -14.498], [8.016, 4.016, -12.661], [4.004, 4.016, -12.661], [4.004, 0.004, -12.661], [8.016, 8.028, -12.661], [1.999, 2.008, -12.63], [6.011, 6.02, -12.63], [6.011, 2.008, -12.629], [1.999, 6.02, -12.629], [6.008, 4.015, -11.539], [1.997, 4.014, -11.539], [1.997, 8.027, -11.539], [6.008, 8.026, -11.539], [2.013, 2.012, -9.826], [6.025, 2.012, -9.826], [6.025, 6.024, -9.826], [2.013, 6.024, -9.826], [4.019, 2.013, -8.293], [0.007, 6.024, -8.293], [0.007, 2.013, -8.293], [4.018, 6.024, -8.293], [4.016, 4.019, -6.994], [0.004, 4.019, -6.994], [4.016, 8.031, -6.994], [0.004, 8.031, -6.994], [6.022, 0.0, -5.707], [6.022, 4.012, -5.707], [2.01, 0.0, -5.707], [2.01, 4.012, -5.707], [6.018, 6.018, -4.14], [6.018, 2.006, -4.14], [2.006, 6.018, -4.14], [2.006, 2.006, -4.14], [0.0, 6.018, -2.588], [0.0, 2.006, -2.588], [4.012, 6.018, -2.588], [4.012, 2.006, -2.588], [0.0, 0.0, -1.294], [8.024, 4.012, -1.294], [4.012, 8.024, -1.294], [4.012, 4.012, -1.294], [6.018, 0.0, 0.0], [6.018, 4.012, 0.0], [2.006, 0.0, 0.0], [2.006, 4.012, 0.0], [6.018, 6.018, 1.552], [6.018, 2.006, 1.552], [2.006, 6.018, 1.552], [2.006, 2.006, 1.552], [0.0, 6.018, 3.104], [0.0, 2.006, 3.104], [4.012, 6.018, 3.104], [4.012, 2.006, 3.104], [0.0, 0.0, 4.398], [8.024, 4.012, 4.398], [4.012, 8.024, 4.398], [4.012, 4.012, 4.398], [6.018, -0.006, 5.698], [6.018, 4.006, 5.698], [2.006, -0.006, 5.698], [2.006, 4.006, 5.698], [6.014, 2.0, 7.247], [2.002, 2.0, 7.247], [6.014, 6.012, 7.247], [2.002, 6.012, 7.247], [4.008, 1.99, 8.796], [8.02, 6.002, 8.796], [8.019, 1.99, 8.796], [4.008, 6.002, 8.796], [0.003, 8.008, 10.086], [0.003, 3.996, 10.086], [4.014, 3.996, 10.086], [4.015, 8.008, 10.086], [2.005, 8.002, 11.5], [2.005, 3.988, 11.5], [6.016, 3.99, 11.5], [6.017, 8.0, 11.5], [4.01, 8.003, 12.632], [4.01, 3.991, 12.633], [-0.002, 3.991, 12.633], [8.022, 8.003, 12.634], [2.005, 5.995, 12.659], [6.016, 1.983, 12.66], [2.004, 1.983, 12.662], [6.016, 5.995, 12.662], [-0.003, 1.983, 14.499], [4.007, 5.996, 14.499], [0.001, 5.993, 14.5], [4.013, 1.981, 14.5], [2.004, 8.001, 14.544], [2.003, 3.991, 14.545], [6.015, 3.989, 14.545], [6.014, 8.003, 14.545], [2.002, 1.984, 16.343], [2.002, 5.996, 16.345], [6.013, 1.984, 16.345], [6.014, 5.996, 16.343], [8.022, 3.992, 16.339], [8.022, 8.004, 16.338], [4.01, 3.992, 16.338], [4.01, 8.004, 16.339], [8.021, 1.985, 18.146], [8.02, 5.997, 18.146], [4.008, 1.986, 18.146], [4.01, 5.997, 18.146], [2.004, 3.991, 18.153], [2.003, 8.004, 18.153], [6.015, 3.992, 18.153], [6.016, 8.003, 18.153], [2.003, 1.985, 19.964], [2.003, 5.997, 19.964], [6.015, 1.985, 19.964], [6.015, 5.997, 19.964], [8.023, 3.993, 19.966], [8.023, 8.005, 19.966], [4.011, 3.993, 19.966], [4.011, 8.005, 19.965], [8.021, 1.986, 21.781], [8.022, 5.998, 21.782], [4.01, 1.986, 21.781], [4.009, 5.998, 21.781], [2.004, 3.992, 21.78], [2.004, 8.004, 21.78], [6.016, 3.992, 21.78], [6.016, 8.004, 21.78], [2.003, 1.987, 23.591], [2.003, 5.999, 23.59], [6.015, 1.987, 23.59], [6.015, 5.999, 23.591], [8.023, 3.994, 23.586], [8.023, 8.006, 23.586], [4.011, 3.994, 23.586], [4.011, 8.006, 23.586]]}, "structure_relaxed_in_r2scan": {"lattice_angstrom": [[8.024, 0.0, 0.0], [0.0, 8.024, 0.0], [-4.008, 3.99, 39.866]], "species": ["Rh", "Rh", "Rh", "Rh", "Ti", "Ti", "Ti", "Ti", "Rh", "Rh", "Rh", "Rh", "Rh", "Rh", "Rh", "Rh", "P", "P", "P", "P", "In", "In", "In", "In", "P", "P", "P", "P", "Al", "Al", "Al", "Al", "P", "P", "P", "P", "In", "In", "In", "In", "P", "P", "P", "P", "Al", "Al", "Al", "Al", "P", "P", "P", "P", "In", "In", "In", "In", "P", "P", "P", "P", "Al", "Al", "Al", "Al", "P", "P", "P", "P", "In", "In", "In", "In", "P", "P", "P", "P", "Al", "Al", "Al", "Al", "P", "P", "P", "P", "Rh", "Rh", "Rh", "Rh", "Rh", "Rh", "Rh", "Rh", "Ti", "Ti", "Ti", "Ti", "Rh", "Rh", "Rh", "Rh", "Rh", "Rh", "Rh", "Rh", "Rh", "Rh", "Rh", "Rh", "Ti", "Ti", "Ti", "Ti", "Rh", "Rh", "Rh", "Rh", "Rh", "Rh", "Rh", "Rh", "Rh", "Rh", "Rh", "Rh", "Ti", "Ti", "Ti", "Ti", "Rh", "Rh", "Rh", "Rh", "Rh", "Rh", "Rh", "Rh", "Rh", "Rh", "Rh", "Rh"], "cartesian_positions_angstrom": [[6.012, 4.014, -14.528], [2.001, 4.014, -14.528], [6.012, 8.026, -14.528], [2.0, 8.026, -14.528], [4.006, 2.008, -14.498], [8.018, 6.02, -14.498], [4.006, 6.02, -14.498], [8.018, 2.008, -14.498], [8.018, 4.013, -12.66], [4.007, 4.013, -12.66], [4.007, 0.002, -12.66], [8.018, 8.025, -12.66], [2.002, 2.008, -12.621], [6.013, 6.02, -12.621], [6.013, 2.008, -12.621], [2.001, 6.02, -12.621], [6.012, 4.014, -11.567], [2.0, 4.014, -11.567], [2.0, 8.026, -11.567], [6.012, 8.026, -11.567], [2.01, 2.009, -9.843], [6.022, 2.009, -9.843], [6.022, 6.02, -9.843], [2.01, 6.02, -9.843], [4.015, 2.008, -8.304], [0.004, 6.02, -8.304], [0.004, 2.008, -8.304], [4.015, 6.02, -8.304], [4.014, 4.014, -6.998], [0.002, 4.014, -6.998], [4.014, 8.026, -6.998], [0.002, 8.026, -6.998], [6.02, 0.0, -5.699], [6.02, 4.012, -5.699], [2.008, 0.0, -5.699], [2.008, 4.012, -5.699], [6.018, 6.018, -4.14], [6.018, 2.006, -4.14], [2.006, 6.018, -4.14], [2.006, 2.006, -4.14], [0.0, 6.018, -2.588], [0.0, 2.006, -2.588], [4.012, 6.018, -2.588], [4.012, 2.006, -2.588], [0.0, 0.0, -1.294], [8.024, 4.012, -1.294], [4.012, 8.024, -1.294], [4.012, 4.012, -1.294], [6.018, 0.0, 0.0], [6.018, 4.012, 0.0], [2.006, 0.0, 0.0], [2.006, 4.012, 0.0], [6.018, 6.018, 1.552], [6.018, 2.006, 1.552], [2.006, 6.018, 1.552], [2.006, 2.006, 1.552], [0.0, 6.018, 3.104], [0.0, 2.006, 3.104], [4.012, 6.018, 3.104], [4.012, 2.006, 3.104], [0.0, 0.0, 4.398], [8.024, 4.012, 4.398], [4.012, 8.024, 4.398], [4.012, 4.012, 4.398], [6.018, -0.004, 5.7], [6.018, 4.008, 5.7], [2.006, -0.004, 5.7], [2.006, 4.008, 5.7], [6.016, 2.001, 7.258], [2.005, 2.001, 7.258], [6.016, 6.013, 7.258], [2.005, 6.013, 7.258], [4.011, 1.996, 8.817], [8.022, 6.008, 8.817], [8.022, 1.996, 8.817], [4.011, 6.008, 8.817], [-0.0, 8.013, 10.109], [-0.0, 4.001, 10.109], [4.012, 4.001, 10.109], [4.012, 8.013, 10.109], [2.005, 8.005, 11.536], [2.005, 3.992, 11.536], [6.016, 3.993, 11.536], [6.017, 8.004, 11.536], [4.01, 8.005, 12.651], [4.01, 3.993, 12.652], [-0.001, 3.993, 12.651], [8.022, 8.005, 12.652], [2.005, 5.999, 12.688], [6.016, 1.987, 12.688], [2.005, 1.987, 12.689], [6.016, 5.999, 12.689], [-0.002, 1.987, 14.516], [4.009, 5.998, 14.516], [-0.0, 5.998, 14.516], [4.012, 1.986, 14.516], [2.005, 8.004, 14.548], [2.004, 3.994, 14.548], [6.017, 3.992, 14.548], [6.016, 8.006, 14.548], [2.004, 1.987, 16.322], [2.004, 5.999, 16.324], [6.016, 1.987, 16.324], [6.016, 5.999, 16.322], [8.022, 3.993, 16.334], [8.022, 8.005, 16.333], [4.01, 3.993, 16.333], [4.01, 8.004, 16.334], [8.023, 1.986, 18.128], [8.021, 5.998, 18.128], [4.009, 1.987, 18.128], [4.011, 5.998, 18.128], [2.005, 3.992, 18.154], [2.004, 8.005, 18.154], [6.016, 3.993, 18.154], [6.016, 8.004, 18.154], [2.004, 1.987, 19.943], [2.004, 5.998, 19.942], [6.016, 1.987, 19.942], [6.016, 5.998, 19.943], [8.022, 3.993, 19.95], [8.022, 8.004, 19.951], [4.01, 3.993, 19.951], [4.01, 8.004, 19.95], [8.022, 1.987, 21.76], [8.022, 5.998, 21.76], [4.01, 1.986, 21.76], [4.01, 5.999, 21.76], [2.004, 3.993, 21.744], [2.004, 8.004, 21.744], [6.016, 3.992, 21.744], [6.016, 8.005, 21.744], [2.004, 1.987, 23.564], [2.004, 5.999, 23.564], [6.016, 1.987, 23.564], [6.016, 5.999, 23.564], [8.022, 3.993, 23.57], [8.022, 8.004, 23.57], [4.01, 3.992, 23.57], [4.01, 8.004, 23.57]]}}, {"contact_face": "(210)", "contact_strains_percent": [5.0, -6.1], "area_angstrom2": 64.4, "formula": "Al16In16P37Rh44Ti14", "electron_barrier_eV": 1.05, "hole_barrier_eV": 1.18, "interface_energy_J_per_m2": -0.3, "rough_electron_barriers_at_the_semiconductors_upper_and_lower_faces_from_the_field_in_its_middle_eV": [0.6, 1.51], "depth_of_the_deepest_atom_whose_bonding_differs_from_the_bulks_angstrom": 4.0, "k_mesh": [4, 4, 1], "largest_force_eV_per_angstrom": 0.082, "relaxation_settled": true, "thickest_mixed_layer_angstrom": 3.0, "contact_atoms": 58, "contact_atoms_over_3.6_angstrom_from_the_semiconductors": 23, "structure_from_the_learned_potential": {"lattice_angstrom": [[8.024, 0.0, 0.0], [0.0, 8.024, 0.0], [-1.063, -2.994, 36.019]], "species": ["Ti", "Ti", "Rh", "Rh", "Rh", "Rh", "Rh", "Rh", "P", "Ti", "Ti", "P", "Rh", "Rh", "Rh", "Rh", "P", "P", "P", "In", "In", "In", "In", "P", "P", "P", "P", "Al", "Al", "Al", "Al", "P", "P", "P", "P", "In", "In", "In", "In", "P", "P", "P", "P", "Al", "Al", "Al", "Al", "P", "P", "P", "P", "In", "In", "In", "In", "P", "P", "P", "P", "Al", "Al", "Al", "Al", "P", "P", "P", "P", "In", "In", "In", "In", "P", "P", "P", "P", "Al", "Al", "Rh", "Al", "Al", "Rh", "Rh", "P", "P", "Rh", "Rh", "Rh", "P", "Ti", "Ti", "P", "Rh", "Rh", "Rh", "Rh", "Rh", "Rh", "Ti", "Ti", "Rh", "Rh", "Rh", "Rh", "Rh", "Rh", "Ti", "Ti", "Rh", "Rh", "Rh", "Rh", "Rh", "Rh", "Ti", "Ti", "Rh", "Rh", "Rh", "Rh", "Rh", "Rh", "Ti", "Ti", "Rh", "Rh", "Rh", "Rh"], "cartesian_positions_angstrom": [[5.015, 5.263, -14.941], [1.154, 5.249, -14.783], [7.006, 1.306, -14.45], [3.033, 1.321, -14.449], [0.916, 7.588, -13.802], [5.04, 7.588, -13.785], [7.18, 3.894, -13.751], [3.147, 3.856, -13.746], [7.003, 6.317, -13.461], [0.94, 2.014, -12.971], [5.261, 2.257, -12.88], [3.494, 0.513, -12.366], [2.799, 6.364, -12.385], [5.36, 5.098, -12.183], [7.005, 0.088, -11.941], [1.154, 4.095, -11.723], [3.406, 4.24, -11.542], [6.966, 3.652, -11.387], [1.197, 7.943, -11.369], [6.069, 6.44, -9.968], [1.872, 2.142, -9.901], [6.112, 1.613, -9.872], [1.967, 5.972, -9.719], [4.004, 2.013, -8.425], [4.078, 6.093, -8.311], [7.947, 5.995, -8.242], [8.01, 1.966, -8.184], [4.048, 4.029, -7.075], [3.996, 0.052, -7.012], [8.005, 3.995, -6.963], [0.018, 7.992, -6.939], [6.003, 0.006, -5.69], [5.998, 4.006, -5.686], [2.025, -0.001, -5.67], [2.038, 4.013, -5.725], [6.018, 6.018, -4.14], [6.018, 2.006, -4.14], [2.006, 6.018, -4.14], [2.006, 2.006, -4.14], [0.0, 6.018, -2.588], [0.0, 2.006, -2.588], [4.012, 6.018, -2.588], [4.012, 2.006, -2.588], [0.0, 0.0, -1.294], [8.024, 4.012, -1.294], [4.012, 8.024, -1.294], [4.012, 4.012, -1.294], [6.018, 0.0, 0.0], [6.018, 4.012, 0.0], [2.006, 0.0, 0.0], [2.006, 4.012, 0.0], [6.018, 6.018, 1.552], [6.018, 2.006, 1.552], [2.006, 6.018, 1.552], [2.006, 2.006, 1.552], [0.0, 6.018, 3.104], [0.0, 2.006, 3.104], [4.012, 6.018, 3.104], [4.012, 2.006, 3.104], [0.0, 0.0, 4.398], [8.024, 4.012, 4.398], [4.012, 8.024, 4.398], [4.012, 4.012, 4.398], [6.017, -0.047, 5.663], [6.018, 3.948, 5.667], [2.006, -0.01, 5.759], [2.006, 4.073, 5.714], [6.014, 1.934, 7.2], [2.005, 2.073, 7.253], [6.018, 5.955, 7.193], [2.003, 6.007, 7.375], [4.073, 2.078, 8.791], [7.958, 2.074, 8.786], [7.751, 6.061, 9.146], [4.278, 6.063, 9.142], [0.555, 0.154, 10.021], [3.461, 0.156, 10.028], [2.004, 6.045, 10.018], [0.09, 3.948, 10.361], [3.913, 3.956, 10.362], [6.009, 2.366, 10.631], [6.012, 5.536, 10.719], [6.011, 8.124, 11.472], [2.001, 1.476, 11.51], [2.001, 3.73, 11.815], [4.048, 6.973, 12.058], [-0.049, 6.977, 12.052], [6.011, 3.915, 12.37], [4.159, 1.821, 12.756], [7.868, 1.817, 12.755], [1.999, 5.846, 12.954], [4.052, 4.47, 13.448], [7.972, 4.47, 13.447], [2.001, 0.249, 13.518], [6.012, 0.091, 13.745], [1.999, 2.775, 14.297], [6.013, 2.744, 14.388], [3.952, 6.824, 14.7], [8.072, 6.829, 14.691], [0.003, 1.235, 15.286], [3.998, 1.236, 15.289], [1.998, 5.208, 15.324], [6.015, 5.321, 15.152], [2.004, 7.694, 16.231], [6.002, 7.642, 16.372], [-0.03, 3.695, 16.092], [4.032, 3.697, 16.061], [0.034, 6.101, 17.122], [3.963, 6.081, 17.138], [1.994, 2.156, 16.956], [6.016, 2.104, 17.011], [1.981, 4.537, 17.979], [6.024, 4.572, 17.696], [-0.042, 0.537, 17.936], [4.041, 0.536, 17.948], [-0.034, 3.002, 18.704], [4.025, 3.026, 18.654], [1.994, 7.006, 18.834], [5.996, 6.881, 18.938], [1.996, 1.447, 19.568], [6.012, 1.402, 19.603], [0.084, 5.434, 19.678], [3.888, 5.42, 19.706], [-0.004, 7.862, 20.58], [3.996, 7.859, 20.583], [1.934, 3.866, 20.594], [5.994, 3.962, 20.309]]}, "structure_relaxed_in_r2scan": {"lattice_angstrom": [[8.024, 0.0, 0.0], [0.0, 8.024, 0.0], [-1.071, -3.023, 36.014]], "species": ["Ti", "Ti", "Rh", "Rh", "Rh", "Rh", "Rh", "Rh", "P", "Ti", "Ti", "P", "Rh", "Rh", "Rh", "Rh", "P", "P", "P", "In", "In", "In", "In", "P", "P", "P", "P", "Al", "Al", "Al", "Al", "P", "P", "P", "P", "In", "In", "In", "In", "P", "P", "P", "P", "Al", "Al", "Al", "Al", "P", "P", "P", "P", "In", "In", "In", "In", "P", "P", "P", "P", "Al", "Al", "Al", "Al", "P", "P", "P", "P", "In", "In", "In", "In", "P", "P", "P", "P", "Al", "Al", "Rh", "Al", "Al", "Rh", "Rh", "P", "P", "Rh", "Rh", "Rh", "P", "Ti", "Ti", "P", "Rh", "Rh", "Rh", "Rh", "Rh", "Rh", "Ti", "Ti", "Rh", "Rh", "Rh", "Rh", "Rh", "Rh", "Ti", "Ti", "Rh", "Rh", "Rh", "Rh", "Rh", "Rh", "Ti", "Ti", "Rh", "Rh", "Rh", "Rh", "Rh", "Rh", "Ti", "Ti", "Rh", "Rh", "Rh", "Rh"], "cartesian_positions_angstrom": [[5.045, 5.228, -14.971], [1.129, 5.2, -14.837], [7.023, 1.292, -14.44], [3.071, 1.284, -14.502], [0.927, 7.56, -13.834], [5.07, 7.592, -13.839], [7.2, 3.838, -13.735], [3.096, 3.808, -13.826], [7.025, 6.298, -13.506], [0.981, 1.949, -12.982], [5.242, 2.213, -12.919], [3.487, 0.45, -12.436], [2.821, 6.315, -12.476], [5.459, 5.099, -12.143], [7.041, 0.033, -11.959], [1.235, 4.036, -11.719], [3.483, 4.244, -11.672], [7.028, 3.624, -11.404], [1.228, 7.929, -11.356], [6.078, 6.454, -9.936], [1.899, 2.148, -9.884], [6.142, 1.591, -9.907], [1.947, 5.928, -9.754], [4.037, 2.012, -8.438], [4.052, 6.083, -8.331], [7.956, 5.993, -8.227], [8.012, 1.96, -8.2], [4.042, 4.025, -7.076], [3.987, 0.044, -7.026], [8.001, 3.984, -6.962], [0.013, 7.992, -6.933], [5.992, 0.005, -5.686], [5.993, 4.008, -5.682], [2.022, 0.003, -5.666], [2.033, 4.012, -5.716], [6.018, 6.018, -4.14], [6.018, 2.006, -4.14], [2.006, 6.018, -4.14], [2.006, 2.006, -4.14], [0.0, 6.018, -2.588], [0.0, 2.006, -2.588], [4.012, 6.018, -2.588], [4.012, 2.006, -2.588], [0.0, 0.0, -1.294], [8.024, 4.012, -1.294], [4.012, 8.024, -1.294], [4.012, 4.012, -1.294], [6.018, 0.0, 0.0], [6.018, 4.012, 0.0], [2.006, 0.0, 0.0], [2.006, 4.012, 0.0], [6.018, 6.018, 1.552], [6.018, 2.006, 1.552], [2.006, 6.018, 1.552], [2.006, 2.006, 1.552], [0.0, 6.018, 3.104], [0.0, 2.006, 3.104], [4.012, 6.018, 3.104], [4.012, 2.006, 3.104], [0.0, 0.0, 4.398], [8.024, 4.012, 4.398], [4.012, 8.024, 4.398], [4.012, 4.012, 4.398], [6.018, -0.017, 5.664], [6.018, 4.012, 5.697], [2.006, 0.01, 5.758], [2.006, 4.052, 5.721], [6.016, 1.973, 7.188], [2.004, 2.072, 7.29], [6.017, 6.029, 7.233], [2.004, 6.013, 7.337], [4.085, 2.04, 8.801], [7.948, 2.039, 8.802], [7.772, 5.965, 9.162], [4.26, 5.968, 9.161], [0.54, 0.135, 10.034], [3.47, 0.136, 10.033], [2.005, 6.095, 9.955], [0.041, 3.89, 10.423], [3.964, 3.891, 10.422], [6.015, 2.272, 10.667], [6.014, 5.538, 10.745], [6.016, 8.062, 11.501], [2.004, 1.444, 11.485], [2.003, 3.719, 11.809], [4.027, 6.923, 12.065], [-0.021, 6.918, 12.063], [6.013, 3.864, 12.379], [4.122, 1.809, 12.793], [7.906, 1.811, 12.785], [2.002, 5.815, 12.98], [4.039, 4.436, 13.468], [7.99, 4.429, 13.467], [2.001, 0.209, 13.5], [6.015, 0.043, 13.74], [2.007, 2.729, 14.284], [6.011, 2.744, 14.397], [3.959, 6.801, 14.72], [8.07, 6.802, 14.718], [-0.008, 1.204, 15.265], [4.012, 1.203, 15.277], [2.005, 5.161, 15.299], [6.017, 5.315, 15.108], [1.998, 7.65, 16.193], [6.011, 7.622, 16.366], [-0.005, 3.66, 16.122], [4.011, 3.665, 16.104], [0.034, 6.065, 17.128], [3.965, 6.062, 17.134], [1.992, 2.096, 16.937], [6.026, 2.059, 17.01], [1.995, 4.48, 17.983], [6.013, 4.533, 17.632], [-0.026, 0.479, 17.924], [4.039, 0.481, 17.939], [-0.03, 2.939, 18.675], [4.03, 2.95, 18.641], [1.996, 6.943, 18.814], [6.003, 6.826, 18.94], [2.005, 1.382, 19.552], [6.027, 1.348, 19.616], [0.097, 5.363, 19.633], [3.887, 5.35, 19.637], [-0.004, 7.777, 20.567], [4.01, 7.795, 20.591], [1.944, 3.769, 20.617], [5.999, 3.925, 20.27]]}}], "notes_on_the_results": {"notes": ["in cells 1, 2, 3 and 4 the two interfaces together are rich in the semiconductor's anions, as the search could choose among a face's endings and add atoms; a real contact with fewer to draw on could have another barrier", "in 3 of its 4 cells the two crystals have mixed, so the interface isn't abrupt: the barrier there is that of the mixed layer found, and not of the contact's own crystal and face, and the interface energy includes the heat of that reaction, as far as this thin cell and short search let it go", "the search could add or remove atoms at the chemical potentials given, as if from a reservoir, and the interface energy includes what that gained; had the two crystals been their only source, with pure elements left over or the alloy's proportions shifted, the same cells would give 0.20 J/m², or less if those elements reacted in turn", "along (001) this ordered alloy is a stack of pure planes, and the search tried only three of each face's four endings, so which parent compound's layer meets the contact, and a surplus of up to a plane, may come from that limit or from only a slight preference"]}, "run_times": ["structure search with the learned potential PET-MAD, 7 runs (127 to 201 atoms): 503 to 1,186 s each on 16 vCPUs (AMD EPYC, Intel Xeon).", "r²SCAN relaxation in our DFT code, 4 runs (127 to 172 atoms): 145 to 748 s each on 16 vCPUs (AMD EPYC, Intel Xeon).", "r²SCAN single point in our DFT code (172 atoms): 606 s on 60 vCPUs (AMD EPYC).", "r²SCAN single point in our DFT code, 3 runs (127 to 166 atoms): 193 to 460 s each on 16 vCPUs (AMD EPYC, Intel Xeon)."]}